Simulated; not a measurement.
{"material": "amorphous Fe₇₆B₁₆Si₈", "nominal_atomic_percent": {"B": 16.0, "Fe": 76.0, "Si": 8.0}, "how_its_cells_were_made": "The learned potential PET-OMat-S 1.0 cooled 4 melts of about 100 atoms (starting temperature 2400 to 2600 K) at 67 to 71 K/ps, with its pressure corrected to DFT's, to 45% of their starting temperature, and then to 300 K in a few ps. VASP, in r²SCAN at one k-point, with collinear spin from a ferromagnetic start, then relaxed each glass's atoms and volume at 0 K. So fast a quench leaves more disorder than a real glass has, and the composition may really crystallise or unmix.", "cell": "Number 4 of 4. One cell's values scatter about the glass's.", "atoms_in_the_cell": {"B": 16, "Fe": 76, "Si": 8}, "structure": {"method": "A learned potential's quench, relaxed in r²SCAN by VASP.", "cubic_cell_side_angstrom": 10.264, "positions_angstrom": {"B": [[9.8, 0.4, 0.57], [4.42, 8.89, 4.64], [4.71, 7.39, 0.91], [3.04, 0.94, 1.59], [1.31, 3.46, 1.83], [3.83, 9.67, 1.29], [3.34, 6.56, 7.53], [6.26, 5.99, 8.07], [8.87, 4.09, 0.32], [3.13, 4.28, 9.99], [2.34, 7.04, 6.07], [8.25, 6.85, 5.48], [5.08, 7.22, 4.49], [8.58, 6.93, 2.12], [8.84, 3.99, 3.33], [8.17, 3.38, 6.57]], "Fe": [[3.91, 5.63, 5.5], [4.53, 2.14, 3.7], [1.44, 5.8, 4.57], [6.24, 6.51, 6.13], [9.19, 8.42, 4.35], [6.81, 4.92, 9.66], [8.28, 6.1, 7.47], [4.66, 6.03, 2.76], [9.1, 2.6, 4.8], [6.52, 8.73, 5.08], [1.45, 3.05, 5.74], [9.21, 1.51, 7.04], [3.2, 8.66, 9.76], [3.02, 7.5, 4.1], [3.08, 4.1, 3.54], [1.47, 9.7, 1.28], [9.7, 0.28, 2.74], [6.26, 4.23, 6.97], [6.25, 0.82, 9.52], [8.18, 0.32, 4.84], [4.65, 5.34, 0.53], [5.15, 8.51, 2.69], [1.75, 8.05, 7.83], [3.23, 2.96, 1.24], [1.23, 9.17, 3.67], [7.25, 7.68, 9.01], [4.88, 1.74, 7.64], [5.61, 4.35, 4.28], [9.11, 8.63, 0.7], [4.88, 7.1, 9.06], [7.22, 2.8, 0.49], [4.37, 4.85, 8.17], [1.73, 1.74, 3.03], [0.33, 5.77, 8.44], [8.79, 4.06, 8.52], [6.62, 2.25, 5.52], [0.59, 3.79, 3.7], [2.25, 5.4, 1.57], [0.96, 7.42, 0.03], [7.77, 4.7, 5.03], [9.38, 6.01, 3.9], [7.23, 2.49, 3.06], [7.77, 0.61, 1.21], [8.15, 8.57, 6.77], [7.0, 6.73, 3.67], [5.0, 3.03, 9.77], [0.5, 0.88, 4.94], [0.42, 7.37, 2.38], [2.36, 9.28, 5.74], [8.92, 6.21, 0.0], [3.57, 0.81, 9.81], [0.13, 7.12, 6.22], [2.04, 5.04, 6.97], [2.76, 2.93, 8.5], [0.86, 4.06, 10.1], [0.69, 9.87, 9.21], [3.45, 10.12, 3.33], [9.39, 2.03, 9.61], [7.55, 8.92, 2.62], [7.18, 2.44, 8.21], [8.39, 10.06, 9.0], [7.54, 4.86, 2.05], [1.3, 1.7, 0.44], [2.88, 7.74, 1.73], [5.23, 1.17, 1.51], [4.3, 7.97, 6.47], [9.92, 4.68, 6.15], [4.85, 0.29, 5.71], [4.03, 3.26, 6.03], [6.72, 6.96, 1.08], [10.07, 5.1, 1.8], [5.85, 9.11, 0.4], [1.55, 1.02, 7.43], [5.62, 9.23, 8.07], [2.59, 6.08, 9.38], [9.55, 2.6, 1.76]], "Si": [[9.6, 7.92, 8.57], [0.55, 3.2, 7.9], [3.45, 9.95, 7.7], [0.06, 9.54, 6.64], [2.85, 1.31, 5.19], [6.1, 0.39, 3.63], [5.39, 3.64, 1.98], [6.98, 0.4, 6.96]]}}, "density": {"method": "The volume that VASP's r²SCAN gave after the learned potential's quench.", "known_error": "Against 31 measured amorphous metals it was 3% high on average, and its root-mean-square error in a change was 9%.", "g_per_cm3": 7.13}}